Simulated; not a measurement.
{"material": "amorphous Ni₅₆Si₂₃Mo₂₁", "nominal_atomic_percent": {"Mo": 21.0, "Ni": 56.0, "Si": 23.0}, "how_its_cells_were_made": "The learned potential PET-MAD-S 1.6 cooled 6 melts of about 100 atoms (starting temperature 2100 to 2300 K) at 23 to 26 K/ps, with its pressure corrected to DFT's, to 45% of their starting temperature, and then to 300 K in a few ps. VASP, in r²SCAN at one k-point, without spin, then relaxed each glass's atoms and volume at 0 K. So fast a quench leaves more disorder than a real glass has, and the composition may really crystallise or unmix.", "cell": "Number 1 of 6. One cell's values scatter about the glass's.", "atoms_in_the_cell": {"Mo": 21, "Ni": 56, "Si": 23}, "structure": {"method": "A learned potential's quench, relaxed in r²SCAN by VASP.", "cubic_cell_side_angstrom": 10.611, "positions_angstrom": {"Mo": [[7.17, 2.79, 7.8], [6.97, 9.92, 7.43], [5.68, 4.33, 1.33], [7.36, 5.72, 9.48], [3.33, 6.07, 0.73], [7.8, 2.82, 10.39], [8.77, 6.4, 5.28], [6.15, 8.27, 3.36], [3.93, 9.71, 8.55], [8.21, 4.62, 1.48], [0.51, 4.91, 5.48], [4.9, 5.38, 9.3], [5.52, 7.62, 7.82], [6.57, 5.39, 6.82], [6.29, 6.76, 1.19], [6.68, 5.33, 3.98], [4.97, 0.06, 3.4], [4.66, 9.93, 5.94], [8.8, 1.17, 6.57], [0.36, 7.21, 6.53], [7.3, 8.56, 9.72]], "Ni": [[1.49, 4.21, 0.18], [4.76, 1.79, 1.2], [9.75, 4.83, 9.92], [0.49, 0.59, 5.62], [3.59, 8.5, 4.22], [1.94, 1.81, 0.96], [7.97, 8.75, 1.57], [9.68, 9.27, 10.4], [0.07, 5.62, 1.62], [8.78, 3.78, 5.98], [8.95, 8.68, 3.78], [4.16, 8.33, 1.86], [0.85, 0.85, 3.07], [3.42, 1.57, 9.48], [0.42, 2.68, 6.73], [5.97, 0.49, 9.65], [3.08, 8.02, 6.64], [4.69, 3.55, 7.32], [0.92, 8.93, 4.62], [10.32, 1.04, 10.56], [1.42, 6.26, 9.67], [8.89, 6.86, 0.52], [6.34, 1.22, 5.73], [5.42, 2.97, 9.62], [4.34, 6.19, 3.04], [4.82, 7.99, 10.24], [2.32, 6.6, 4.87], [7.74, 2.47, 4.16], [3.66, 10.39, 0.66], [7.88, 0.4, 0.58], [3.52, 5.69, 7.02], [8.13, 7.44, 7.48], [9.93, 7.08, 9.02], [9.4, 9.29, 5.97], [2.51, 8.36, 0.03], [1.03, 9.82, 1.21], [1.87, 2.64, 4.67], [2.62, 0.17, 4.72], [5.28, 2.89, 3.4], [3.93, 4.5, 4.83], [2.57, 1.28, 7.16], [4.12, 1.96, 5.38], [6.77, 7.86, 5.62], [1.86, 7.63, 2.4], [9.29, 4.51, 3.65], [1.23, 8.71, 8.61], [3.27, 3.86, 2.41], [9.3, 0.41, 4.19], [9.66, 2.68, 8.64], [0.25, 0.42, 8.12], [2.83, 4.06, 8.8], [0.76, 3.42, 2.66], [0.73, 4.76, 7.97], [0.05, 6.81, 3.76], [9.22, 1.97, 2.23], [7.41, 0.04, 2.86]], "Si": [[10.14, 2.52, 4.47], [1.79, 0.02, 9.86], [8.49, 0.64, 9.08], [3.13, 1.72, 3.02], [5.88, 9.74, 1.0], [1.27, 2.42, 9.04], [7.34, 9.99, 4.96], [3.56, 3.44, 0.22], [10.28, 3.14, 0.68], [9.15, 5.26, 7.64], [2.59, 9.84, 2.7], [2.57, 3.62, 6.55], [9.51, 9.12, 8.15], [4.72, 6.77, 5.32], [1.86, 5.4, 3.08], [0.43, 7.62, 0.58], [6.05, 3.4, 5.46], [3.13, 7.23, 8.75], [1.78, 9.77, 6.68], [4.97, 1.28, 7.69], [6.89, 2.08, 2.05], [9.64, 10.29, 2.0], [8.52, 6.78, 2.74]]}}, "density": {"method": "The volume that VASP's r²SCAN gave after the learned potential's quench.", "known_error": "Against 31 measured amorphous metals it was 3% high on average, and its root-mean-square error in a change was 9%.", "g_per_cm3": 8.27}, "resistivity": {"method": "Calculated by the Kubo–Greenwood formula, in r²SCAN without spin, by our plane-wave PAW DFT code, at 500 eV on a shifted 3×3×3 mesh. The formula's delta function is broadened to a half-width of 0.1 eV at 1/e of its height. The conductivity is averaged over the axes. The structure is VASP's relaxed one, with no thermal motion, so the temperature enters only by the Fermi function. Spin–orbit coupling, localisation beyond the cell, and a real sample's impurities, voids and surfaces are left out.", "known_error": "It narrowly missed our bar on 93 measured amorphous metals with under 40% of Mn, Fe and Co. It was about 10% low on average, and the root-mean-square error of the logarithm was 26% (32% among films), against 53% for one constant. By a split made afterwards, the 71 that are based on transition metals give 21% against 28%, with 83% of clearly different pairs in the right order, where our bar is 85%. All ten that measure over 300 µΩ cm came out at 0.4 to 0.7 of that. Only one of the 93 held nitrogen, and none was a boride or phosphide of an early transition metal.", "at_300_k_microohm_cm": 148.0, "at_other_broadenings_microohm_cm": {"0.05 eV": 158.0, "0.2 eV": 143.0, "0.4 eV": 140.0}, "notes_on_the_results": {"cautions": ["Among the checked alloys that were calculated at 100 to 200 µΩ cm, one constant did as well as this method (22%), so a small difference from another such alloy may not be real."]}}, "density_of_states": {"method": "Our sums over the same levels, in r²SCAN without spin, by our plane-wave PAW DFT code, each broadened by exp(−x²/s²) with s = 0.15 eV, and counting both spins.", "known_error": "It wasn't checked against measurements. A measured Sommerfeld coefficient is larger than the bare one, by the electrons' coupling to vibrations and spins.", "at_the_fermi_level_per_ev_and_atom": 0.69}, "run_times": ["r²SCAN ground state and Kubo–Greenwood sums in our DFT code (100 atoms): 181 s on 16 vCPUs (AMD EPYC)."]}